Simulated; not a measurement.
{"step": "Sc(Me-amd)Cp2* → ScCp2* + Me-amd*", "covered_by": "Me-amd*, 4 in the cell, or 2.0 a nm²", "abbreviations": {"Me-amd": "N,N'-dimethylacetamidinate, C4H9N2", "Cp": "cyclopentadienyl, C5H5"}, "face": "Al₃Sc(111)", "about": "Part of a network of reactions for the thermal atomic layer deposition of Al3Sc on itself. The slab was cut from the crystal at rev-vdW-DF2's lattice (a = 4.094 Å), and is 7.3 Å thick, with its lowest 50% of atoms held and Al and Sc outermost. In rev-vdW-DF2 it had the lowest surface energy of 9 endings of 5 low-index faces that aren't polar, each in its smallest cell, at chemical potentials midway between those of the film's equilibria with its two neighbouring solids. In rev-vdW-DF2's tests of this slab with Cl, CO and an adatom, a finer k-mesh than the energies' moved an energy of adsorption by up to 0.03 eV (2.3%), a wider cell (where the site was the same) by 0.04 eV (2.8%), and more held layers by 0.11 eV (7.6%), where the percentages are of those energies' mean size.", "method": "Plane-wave PAW DFT in our DFT code. rev-vdW-DF2 made the structures and vibrations, from starts that learned potentials proposed, and r²SCAN+rVV10, optB88-vdW and RPBE are single points on those structures. optB88-vdW is close kin to rev-vdW-DF2, so their agreement shows little. RPBE has no dispersion, so it binds large fragments too weakly, to the slab and to each other. A star marks what is adsorbed. Energies are electronic, with no zero-point energy unless they say so. PET-MAD ran with D3 dispersion. The slab is Al84Sc28, with its lowest 56 atoms held, in a cell of 2.03 nm² by 30 Å, with a dipole correction. Its k-mesh is 2×2 shifted for structures and 2×2 shifted for energies, which are extrapolated from a Gaussian smearing of 0.2 eV. Each energy had a search for lower electronic states. rev-vdW-DF2's also tested for a magnet, and the other methods have spin only where it found one. In a bond or a structure the slab's atoms are marked (s) and the layer's (l), and z is from the slab's highest atom under the layer alone. Atoms count as bonded within 1.22 times the sum of their covalent radii plus 0.1 Å, and hollows of different stacking aren't told apart. Wavenumbers are with the slab held still, so by the reduced mass the stretch of a bond to one of its atoms is too low, by up to about half where that atom is much the lighter. The layer is held still too, so the stretch of a heavy atom's bond to one of its light atoms can be several times too low. The layer's copies are spectators, and whatever the equation names is added to them. Every structure has that same count, which stay whole on the slab but are arranged anew, and its energy is taken against the layer alone, as its own search arranged it, which needn't be the lowest way. What is added can squeeze the spectators into the rest of a small cell, which can cost more than on a wide face at this coverage. Only a metal atom that is added, bare or in a complex, may bond to spectators, and not if one of its ligands is their like. Any other bond to one counts as another species, and so as another step. Whether such a layer would form, or last at a process's temperature, isn't tested here. Each reactant and product is at its lowest found, in a cell of its own with the whole layer. But Sc(Me-amd)Cp2* was sought by landing the free molecule, so a lower form may lie behind a barrier. A path may pass through such a form, and the values still count from the given one.", "the_layer_alone_in_rev-vdW-DF2": {"copies_by_their_bonds": {"C to 1 Al and 1 Sc; N to 1 Al and 1 Sc (×2)": 3, "N to 1 Al; N to 1 Sc": 1}}, "search": "The learned potential PET-MAD began 32 scans, tried tops in 80 further arrangements of the spectators, and refined the lowest. DFT tried 1 of its lowest paths, and a lower one may exist. Moves between sites, of the spectators too, are taken to be faster than the step.", "known_errors": ["Against 15 barriers of small molecules on Ru, Rh, Ir and NiAl, derived from measurements (three are those of functionals that match molecular beams, one of them RPBE), the mean absolute error was 0.41 eV (46% of the mean size) in rev-vdW-DF2, 0.50 (55%) in r²SCAN+rVV10, 0.35 (39%) in optB88-vdW and 0.16 (18%) in RPBE. On average rev-vdW-DF2 put the 7 from the gas 0.56 eV (77%) too low, the 5 splittings on the surface 0.29 eV (31%) too low and the 3 recombinations 0.28 eV (22%) too high. In rev-vdW-DF2, 29 differences between them of over 0.2 eV (0.87 on average) were 58% off, and 86% had the right sign. So rev-vdW-DF2 missed our pass mark (0.2 eV and 25%, with differences under 50% off and 85% right in sign). RPBE met it. Trends between faces are barely tested. No measured case had a halogen, a precursor or a large ligand, or was on Mo or a silicide.", "In all 26 whole reactions that were checked against tabulated enthalpies (of metal halides, carbonyls and RuO₄), all four methods put the way from the gaseous precursor to the film too far uphill, by a mean 1.6 to 1.9 eV a molecule (47% to 57% of the mean size). Their spread doesn't show this error, and how it's shared among the steps is unknown.", "That check is of clean faces. Among spectators only two values were checked, water's binding among O on Ru and CO's barrier to burning among O on Rh (with 0.44 of a layer, against the measured 0.5), and the mean absolute error was 0.18 eV (20% of the mean size) in rev-vdW-DF2, 0.33 (37%) in r²SCAN+rVV10, 0.18 (21%) in optB88-vdW and 0.27 (30%) in RPBE. These are too few for a pass.", "A lower arrangement may exist. A fragment that is no step's reactant has seldom had such a start.", "It found one for 1 of the 2 that had none.", "In 14 random cases with no spin in the narrower cells, VASP's r²SCAN+rVV10 gave the saddles' heights over their two ends within 0.008 eV of this program's on average (1.0% of their mean size), and 0.04 eV at worst."], "outcome": "The top is a saddle that was converged on DFT's forces, with a negative curvature along its mode. DFT relaxations from its two sides gave the structures before and after it. Those could stop at 0.05 eV/Å, so either may be a shelf and no true minimum.", "top_above_the_reactants_eV": {"covered": {"rev-vdW-DF2": 2.66, "r²SCAN+rVV10": 2.78, "optB88-vdW": 2.6, "RPBE": 3.46, "range": "0.86 eV, 30% of their mean size (0.18 eV without RPBE)"}}, "top_above_the_free_molecule_eV": {"covered": {"rev-vdW-DF2": 1.71, "r²SCAN+rVV10": 1.82, "optB88-vdW": 1.41, "RPBE": 4.72, "range": "3.31 eV, 137% of their mean size (0.41 eV without RPBE)", "signs": "agree"}}, "rates": {"about": "By transition-state theory, at kT/h over the highest in free energy of the top and the two sides, with no tunnelling, diffusion or count of equivalent paths. Where two fragments meet, a constant is per site, and is to be multiplied by both coverages. The adsorbate's atoms vibrate harmonically on a rigid slab, with imaginary modes and those under 50 cm⁻¹ raised to that, which understates the entropy of what is loosely bound. They leave out the layer's own vibrations and the entropy of its arrangements. The products apart have no energy here, so no rise to them is counted.", "°C": [200, 300, 400], "forward": {"rev-vdW-DF2_zero_point_change_to_the_top_eV": -0.05, "rev-vdW-DF2_prefactor_over_the_top_at_300_°C_per_s": "5.4e+10", "log10_rate_constant_per_s": {"rev-vdW-DF2": [-17.0, -12.2, -8.8], "r²SCAN+rVV10": [-18.3, -13.3, -9.7], "optB88-vdW": [-16.4, -11.7, -8.4], "RPBE": [-25.6, -19.3, -14.9], "range": [9.2, 7.6, 6.5], "range_without_RPBE": [1.9, 1.6, 1.3]}}, "from_the_gas": {"about": "Of an ideal gas that is trapped at every collision, and then either leaves or takes this step, on 15 sites a nm². It assumes a free way to where the path begins, which may be a ready hole in the layer, so the real chance may be orders of magnitude lower.", "collisions_per_site_and_s_at_10_Pa": [5000.0, 4500.0, 4200.0], "log10_chance_per_collision_if_the_way_in_is_free": {"rev-vdW-DF2": [-27.6, -24.4, -22.0], "r²SCAN+rVV10": [-28.9, -25.4, -22.9], "optB88-vdW": [-24.5, -21.8, -19.9], "RPBE": [-59.7, -50.9, -44.6], "range": [35.2, 29.1, 24.7], "range_without_RPBE": [4.4, 3.6, 3.0]}}}, "in_rev-vdW-DF2": {"apart": {"Sc(Me-amd)Cp2*": "C to 1 Sc (×5)"}, "along_the_path": {"before": {"eV_against_the_top_on_the_structures_mesh": -0.24, "parting_Sc1–N6_Å": 2.37, "bonded": "Sc to 1 Al and 1 Sc; N to 1 Sc; C to 1 Al and 1 Sc; N to 1 Al"}, "top": {"eV_against_the_top_on_the_structures_mesh": 0.0, "parting_Sc1–N6_Å": 2.98, "bonded": "Sc to 1 Al and 1 Sc; N to 1 Sc; C to 1 Al and 1 Sc; N to 2 Al"}, "after": {"eV_against_the_top_on_the_structures_mesh": -0.45, "parting_Sc1–N6_Å": 4.25, "bonded": "Sc to 1 Al; N to 1 Al and 1 Sc; C to 2 Al; N to 2 Al and 1 Sc; C to 1 Sc; H to 1 Sc"}}, "at_the_top": {"bonds_to_the_slab_Å": {"Sc1–Al(s)": [3.37], "Sc1–Sc(s)": [3.68], "N6–Sc(s)": [2.08], "C7–Al(s)": [2.19], "C7–Sc(s)": [2.7], "N12–Al(s)": [1.92, 2.25]}, "own_bonds_Å": {"C2–N6": 1.45, "N6–C7": 1.47, "C7–C8": 1.53, "C7–N12": 1.52, "N12–C13": 1.48, "Sc1–C17": 2.47, "Sc1–C19": 2.48, "C17–C19": 1.42, "Sc1–C21": 2.5, "C19–C21": 1.42, "Sc1–C23": 2.52, "C21–C23": 1.41, "Sc1–C25": 2.48, "C17–C25": 1.42, "C23–C25": 1.42, "Sc1–C27": 2.53, "Sc1–C29": 2.53, "C27–C29": 1.42, "Sc1–C31": 2.55, "C29–C31": 1.42, "Sc1–C33": 2.53, "C31–C33": 1.42, "Sc1–C35": 2.52, "C27–C35": 1.42, "C33–C35": 1.42}, "bader_charge_e": -1.87, "bader_charges_e": {"Sc1": 1.6, "C2": 0.3, "N6": -1.18, "C7": 0.01, "C8": 0.01, "N12": -1.47, "C13": 0.3, "C17": -0.18, "C19": -0.15, "C21": -0.16, "C23": -0.14, "C25": -0.16, "C27": -0.18, "C29": -0.17, "C31": -0.12, "C33": -0.16, "C35": -0.18}, "work_function_eV": {"the_layer_alone": 3.23, "with_it": 2.71}, "wavenumbers_cm-1": "57i 47 52 61 69 89 93 106 121 135 136 166 185 198 210 218 232 236 238 262 280 290 296 352 356 378 389 404 472 538 593 597 603 608 666 699 755 756 767 767 773 784 789 829 831 831 835 861 865 866 884 990 1000 1004 1005 1008 1018 1036 1044 1050 1052 1057 1062 1068 1073 1094 1122 1128 1129 1144 1242 1246 1330 1355 1357 1365 1367 1374 1381 1402 1412 1421 1424 1427 1428 1435 1443 1454 1463 2804 2830 2886 2895 2935 2966 2980 2999 3028 3065 3090 3104 3112 3115 3122 3136 3147 3151 3160", "to_the_nearest_spectators_Å": ["H18–H(l) 2.04", "H10–H(l) 2.25", "H36–H(l) 2.31"]}}, "notes": ["The clean face's top is no saddle.", "The two faces' tops are bound in unlike ways, so their difference includes a change of path.", "In RPBE the reactant lies above the free molecule at this structure, so barriers and rates from that state mean little there."], "run_times": ["a search for a fragment's layers with the learned potential PET-MAD (247 atoms): 7,625 s on 16 vCPUs (AMD EPYC).", "anneals by molecular dynamics, and relaxations with a learned potential, and not DFT (172 atoms): 114 s on one shared H100.", "relaxations with a learned potential, and not DFT (172 atoms): 2 s on one shared H100.", "rev-vdW-DF2 relaxation of a slab in our DFT code, 4 runs (172 atoms): 374 to 449 s each on 16 vCPUs (AMD EPYC).", "rev-vdW-DF2 single point on a slab in our DFT code, with a search for lower electronic states, 4 runs (172 to 208 atoms): 64 to 846 s each on 16 vCPUs (AMD EPYC, Intel Xeon).", "a search for a fragment's poses with the learned potential PET-MAD (148 atoms): 2,035 s on 16 vCPUs (AMD EPYC).", "a search for a step's saddles with the learned potential PET-MAD, 2 runs (148 to 208 atoms): 6,168 to 6,558 s each on 16 vCPUs (AMD EPYC).", "a search for a fragment's poses among spectators with the learned potential PET-MAD (208 atoms): 1,309 s on 16 vCPUs (Intel Xeon).", "rev-vdW-DF2 search for a saddle and its ends in our DFT code, with the learned potential PET-MAD choosing the steps (208 atoms): 1,687 s on 16 vCPUs (AMD EPYC).", "r²SCAN+rVV10 single point on a slab in our DFT code, with a search for lower electronic states, 2 runs (172 to 208 atoms): 166 to 457 s each on 16 vCPUs (AMD EPYC, Intel Xeon).", "optB88-vdW single point on a slab in our DFT code, with a search for lower electronic states, 2 runs (172 to 208 atoms): 78 to 93 s each on 16 vCPUs (AMD EPYC, Intel Xeon).", "RPBE single point on a slab in our DFT code, with a search for lower electronic states, 2 runs (172 to 208 atoms): 41 to 55 s each on 16 vCPUs (AMD EPYC).", "rev-vdW-DF2 force constants of an adsorbate by finite differences in our DFT code, 6 runs (208 atoms): 1,017 to 4,646 s each on 16 vCPUs (AMD EPYC, Intel Xeon)."]}